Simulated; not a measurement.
{"formula": "Y3Ni", "space_group": "Pnma", "property": "Bader charges", "method": {"name": "r²SCAN, with Bader's analysis of the density", "program": "our DFT code", "known_error": "In our tests on over 100 crystals, our DFT code's and VASP's mean charges of an element differed by 0.01 e in the median, and by about 0.3 e at most, in perchlorates, where our DFT code's match a calculation with all the electrons."}, "notes": ["Sites are numbered by element in the order of the structure's list, and are given only where an element's atoms differ by 0.05 e or more.", "A Bader charge is not an oxidation state: in a salt it's usually smaller, and in an alloy it also counts how the atoms share the space.", "Our own script averages the atoms' charges, and gives any maximum of the density on a bond between two like atoms of a non-metal or metalloid to those atoms.", "Electrons between the atoms, as in an electride, count as an atom's unless the density has a maximum there."], "caution": "The crystal's structure or ground state is in some doubt; see the notes after the results.", "structure": {"cell": {"a": 6.873, "b": 9.8, "c": 6.333}, "sites": [["Y", "4c", 0.0378, 0.25, 0.1462], ["Y", "8d", 0.1702, 0.0686, 0.6804], ["Ni", "4c", 0.3839, 0.25, 0.9436]], "relaxed_in": "r²SCAN", "starting_structure": "a calculated one from the Materials Project"}, "values": {"mean_charges_e": {"Y": 0.87, "Ni": -2.61}, "charges_of_unlike_sites_e": {"Y1": 1.04, "Y2": 0.79}, "mean_basin_volumes_Å3": {"Y": 24.4, "Ni": 33.5}}, "ground_state": {"method": "r²SCAN", "program": "our DFT code", "energy_above_hull_meV_per_atom": 0, "magnetic_order": "ferromagnetic"}, "notes_on_the_results": {"notes": ["The remaining notes are on the crystal's structure and ground state.", "DFT often gives a metal weak moments that the real one lacks, so this one's may not be real."]}, "run_times": {"this_property": ["Our DFT code, r²SCAN single point with Bader charges (16 atoms, 216 k-points, spin-polarised): 75 s on 16 vCPUs (AMD EPYC)."]}}